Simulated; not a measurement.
{"formula": "BiVO4", "space_group": "I4_1/a", "property": "surface energy and band edges", "of": {"face": "(1 1 2)", "termination": "O, with O at 0.86 Å beneath it as cut"}, "method": {"name": "r²SCAN on a slab, with HSE06 for the band edges that are marked so", "program": "dft", "known_error": "In our tests on ten faces, ionisation energies were on average 0.4 eV off in HSE06 and 0.8 in r²SCAN, and up to 1.1 and 1.7 too low (MgO), and seven faces' affinities 0.3 and 0.4 eV off on average, and up to 0.9 and 1.2; the surface energy is untested."}, "notes": ["The band edges are the crystal's own, and leave out the face's states in the gap.", "The cut isn't flat, but goes round some atoms.", "The cut breaks 16.1 Bi–O (2.43 to 2.47 Å) bonds per nm², for the two new faces together.", "The slab is bare and stoichiometric. A learned potential (PET-OMat) chose its cut and starting positions, from which r²SCAN relaxed it, with its middle held. A reconstruction may have been missed.", "The remaining notes are on the crystal's structure and ground state.", "With spin–orbit coupling a gap in r²SCAN is usually too narrow, so it needn't be nearer the real one than the gap without."], "structure": {"origin_choice": 2, "cell": {"a": 5.121, "c": 11.621}, "sites": [["Bi", "4a", 0, 0.25, 0.125], ["V", "4b", 0, 0.25, 0.625], ["O", "16f", 0.1391, 0.0011, 0.7037]], "relaxed_in": "r²SCAN", "starting_structure": "a calculated one from the Materials Project", "slab": {"atoms": 72, "thickness_A": 18.4, "surface_cell": {"a": 6.85, "b": 7.24, "gamma": 90.0}}}, "values": {"surface_energy_J_per_m2": 0.53, "ionisation_energy_eV": 7.14, "electron_affinity_eV": 4.72, "ionisation_energy_hse06_eV": 7.61, "electron_affinity_hse06_eV": 4.32, "gap_at_face_eV": 2.28, "empty_surface_states_below_conduction_bottom_eV": 0.14, "tensile_surface_stress_averaged_over_directions_N_per_m": 0.1, "outer_atoms_move_out_from_slab_middle_A": {"O": -0.16}}, "ground_state": {"method": "r²SCAN", "program": "dft", "energy_above_hull_meV_per_atom": 0, "magnetic_order": "none"}, "notes_on_the_results": {"notes": ["The values leave out spin–orbit coupling, which takes the crystal's gap from 2.42 to 2.28 eV, and can move both band edges.", "The remaining notes are on the crystal's structure and ground state.", "The crystal's relaxation began in space group C2/c with 12 atoms in the primitive cell, and ended within 0.03 Å of the higher symmetry of space group I4_1/a.", "Without spin–orbit coupling, a wide gap in r²SCAN of an oxide of Bi is typically within about 10% of the measured edge of absorption."]}, "run_times": {"this_property": ["The learned potential PET-OMat, first guess at the structure, which DFT may not use (12 atoms): 6 s on 4 vCPUs (AMD EPYC).", "The learned potential PET-OMat, screening and relaxations of candidate slabs, 3 runs (at most 128 atoms): from 97 s (1 face) to 11 min (13 faces) on 16 vCPUs, summing to 15 min.", "r²SCAN relaxation in a fixed cell, 6 runs (cell with vacuum): from 42 s (36 atoms, 16 k-points, 5 steps) to 7.8 min (60 atoms, 12 k-points, 9 steps) on 16 vCPUs (AMD EPYC), summing to 18 min.", "r²SCAN single point, 7 runs: from 5 s (12 atoms, 80 k-points) to 25 s (36 atoms, 16 k-points, cell with vacuum) on 4 vCPUs (AMD EPYC), summing to 76 s.", "r²SCAN single point, 5 runs (cell with vacuum): from 22 s (48 atoms, 4 k-points) to 81 s (72 atoms, 9 k-points) on 16 vCPUs, summing to 3.6 min.", "r²SCAN single point with band energies, 3 runs (cell with vacuum): from 47 s (36 atoms, 16 k-points, bands at 38 k-points) to 2.1 min (72 atoms, 9 k-points, bands at 20 k-points) on 16 vCPUs, summing to 4.4 min.", "r²SCAN single point with band energies, 2 runs (12 atoms, bands at 1 k-point): 3 s (75 k-points) and 3 s (4×4×4 k-mesh) on 4 vCPUs (AMD EPYC).", "HSE06 single point with band energies (12 atoms, 75 k-points, bands at 5 k-points): 47 s on 16 vCPUs (Intel Xeon).", "HSE06 single point, 3 runs (cell with vacuum): from 66 s (24 atoms, 9 k-points) to 8.9 min (48 atoms, 4 k-points) on 16 vCPUs (AMD EPYC), summing to 15 min.", "Together these used 15 vCPU-hours.", "These runs were for 3 cuts of its faces together."]}}